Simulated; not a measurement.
{"formula": "Sr6N3Br2F", "space_group": "P-3m1", "property": "orbital make-up of the electronic states", "method": {"name": "r²SCAN, with Löwdin's projections of the states", "program": "our DFT code", "known_error": "In our tests on 61 crystals, our DFT code and VASP agreed within 0.05 eV on a centre and 1 point on a share nine times in ten, but another choice of orbitals often changes a share by 10 to 60% of itself, and typically moves a centre by 0.1 eV, or by 0.3 for an early metal's d and 0.7 for a metal's p."}, "notes": ["Our DFT code projects the states on free atoms' orbitals, made orthogonal by Löwdin's method, and our own script averages over energy, so counts and shares are approximate.", "A shell's centre is the mean energy of the middle 80% of its filled states, over all its element's atoms, and its marks are the means around their 10% and 90% points. Its count includes its share of the bonds, so a formally empty shell has one too.", "What a shell has below the lowest energy that is counted, as in the 2s bands of N, O and F, is left out, so its count can be short.", "Energies are from the valence-band top, and states are counted down to −12 eV. A shell may have gaps between its marks, so its centre is a mean and needn't be a level. Weight in a distant band can pull a mark far out, and the centre too.", "The shares of the highest filled and the lowest empty state are means over any states that are degenerate with them. Those within 0.3 eV can differ, since a flatter band nearby can outweigh that state.", "The empty d shell of Sr is projected on for the shares, and not for the counts.", "The d shell of Sr is wide enough to take in part of the neighbours' states, so its weight in the filled states can be too high.", "These states are calculated without spin–orbit coupling, which would split Br 4p.", "The remaining notes are on the crystal's structure and ground state.", "The gap in r²SCAN is typically 20 to 30% too narrow, by our tests."], "caution": "Some of these results are doubtful; see the notes after them.", "values": {"filled_shells": {"N 2p": {"electrons_per_atom": 4.9, "centre_eV": -0.32, "lower_mark_eV": -0.8, "upper_mark_eV": 0.0}, "Br 4p": {"electrons_per_atom": 5.7, "centre_eV": -4.14, "lower_mark_eV": -4.8, "upper_mark_eV": -3.2}, "F 2p": {"electrons_per_atom": 5.8, "centre_eV": -5.93, "lower_mark_eV": -6.1, "upper_mark_eV": -5.8}}, "shares_within_0.3_eV_of_the_valence_band_top_percent": {"N 2p": 75, "Sr 4d": 20, "the rest": 4}, "shares_within_0.3_eV_of_the_conduction_band_bottom_percent": {"Sr 4d": 57, "N 2p": 2, "the rest": 40}, "shares_of_the_highest_filled_state_percent": {"N 2p": 76, "Sr 4d": 19, "Br 4p": 1, "the rest": 3}, "shares_of_the_lowest_empty_state_percent": {"Sr 4d": 5, "the rest": 95}}, "structure": {"cell": {"a": 3.881, "c": 20.74}, "sites": [["Sr", "2c", 0, 0, 0.2913], ["Sr", "2d", "1/3", "2/3", 0.0647], ["Sr", "2d", "1/3", "2/3", 0.5793], ["N", "1a", 0, 0, 0], ["N", "2d", "1/3", "2/3", 0.3559], ["Br", "2d", "1/3", "2/3", 0.822], ["F", "1b", 0, 0, 0.5]], "relaxed_in": "r²SCAN", "starting_structure": "a calculated one, made by putting other elements into a structure from the Materials Project or the Crystallography Open Database and relaxing it with the learned potential PET-OMat"}, "ground_state": {"method": "r²SCAN", "program": "our DFT code", "energy_above_hull_meV_per_atom": 6, "magnetic_order": "none"}, "notes_on_the_results": {"notes": ["The rest of the states lies in shells that aren't named, such as most elements' outer s, or in no orbital, as between the atoms. At the conduction-band bottom it is so large that the named shells are a poor description. Most metals' empty p shells aren't projected on, so their neighbours' counts and shares take in part of that weight."]}, "run_times": {"this_property": ["Our DFT code, r²SCAN single point with density of states, 2 runs (12 atoms, 192 k-points, 867-point k-mesh for the density of states): 11 to 14 s each on 16 vCPUs (AMD EPYC).", "Of these, the runs added for the analysis of the shells (methods run: r²SCAN) used 3.7 vCPU-minutes.", "Of these, the runs added for the analysis of the band edges (methods run: r²SCAN) used 2.9 vCPU-minutes.", "A calculation may also rest on runs that weren't added for it."]}}